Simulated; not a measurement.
{"series": "Permittivity and gap: perovskite AZrO₃ with 1 La for A and 1 K for A in 8 formula units, in the lowest arrangement found, stress-free", "what_changes": "A", "about": "These values are gathered from the members' own records, and the series may have further members that aren't given here. A pair of members is compared in the methods that have both. The methods disagree on it if two put it in opposite orders, each by more than any stated margin, and it's otherwise too close to tell if one is within that margin. Signs are counted likewise. A percentage is null where the mean size is within the margin. Agreement between methods doesn't show that they're right.", "quantities": [{"quantity": "1000 over the mean static permittivity", "methods_and_checks": ["DFT in VASP at 0 K, in small ordered cells, from structures that the learned potential PET-MAD proposed. Each functional has its own relaxations. A ferroelectric cell's permittivity is that of one frozen domain. So a dopant or strain that makes it more polar can lower it here, and yet raise it at room temperature, by bringing the Curie point nearer. No such permittivity has a check against measurements. Of the checks against measurements that bear on such cells, r²SCAN+rVV10 passed 2 and missed 1, as the members' records say. It missed the check of changes with doping and alloying. A doped cell is one arrangement in one shape of cell, either of which can decide the sign of a change."], "members": [{"member": "Ba", "note": "Its own record lists a doubt.", "r²SCAN+rVV10": 20.4, "PBEsol": 18.7, "LDA": 22.6}, {"member": "Sr", "note": "By formal charges, its ions' shifts give a polarisation in µC/cm² of 4.4 in r²SCAN+rVV10, 5.1 in PBEsol and 5.1 in the LDA. Its own record lists a doubt.", "r²SCAN+rVV10": 29.8, "PBEsol": 27.6, "LDA": 30.9}], "agreement": {"margin": 0.4, "all methods": {"on_each_member's_sign": {"agree": 2, "disagree": 0}, "on_each_pair's_order": {"agree": 1, "disagree": 0}}, "PBEsol against r²SCAN+rVV10": {"on_each_member's_sign": {"agree": 2, "disagree": 0}, "on_each_pair's_order": {"agree": 1, "disagree": 0}, "mean_difference": -1.95, "mean_absolute_difference_as_percent_of_the_mean_size": 7.8, "mean_absolute_difference_in_changes_between_members_as_percent_of_their_mean_size": 5.3}, "LDA against r²SCAN+rVV10": {"on_each_member's_sign": {"agree": 2, "disagree": 0}, "on_each_pair's_order": {"agree": 1, "disagree": 0}, "mean_difference": 1.65, "mean_absolute_difference_as_percent_of_the_mean_size": 6.6, "mean_absolute_difference_in_changes_between_members_as_percent_of_their_mean_size": 11.7}}}, {"quantity": "the permittivity between fields of ±1 MV/cm along the most polarisable axis", "methods_and_checks": ["DFT in VASP at 0 K, in small ordered cells, from structures that the learned potential PET-MAD proposed. Each functional has its own relaxations. For such cells it has no check against measurements. A doped cell is one arrangement in one shape of cell, either of which can decide the sign of a change."], "members": [{"member": "Ba", "note": "Its own record lists a doubt.", "r²SCAN+rVV10": 47.3, "PBEsol": 54.0, "LDA": 44.3}, {"member": "Sr", "note": "Its own record lists a doubt.", "r²SCAN+rVV10": 35.1, "PBEsol": 38.2, "LDA": 33.9}], "agreement": {"margin": 1.3, "all methods": {"on_each_member's_sign": {"agree": 2, "disagree": 0}, "on_each_pair's_order": {"agree": 1, "disagree": 0}}, "PBEsol against r²SCAN+rVV10": {"on_each_member's_sign": {"agree": 2, "disagree": 0}, "on_each_pair's_order": {"agree": 1, "disagree": 0}, "mean_difference": 4.9, "mean_absolute_difference_as_percent_of_the_mean_size": 11.9, "mean_absolute_difference_in_changes_between_members_as_percent_of_their_mean_size": 29.5}, "LDA against r²SCAN+rVV10": {"on_each_member's_sign": {"agree": 2, "disagree": 0}, "on_each_pair's_order": {"agree": 1, "disagree": 0}, "mean_difference": -2.1, "mean_absolute_difference_as_percent_of_the_mean_size": 5.1, "mean_absolute_difference_in_changes_between_members_as_percent_of_their_mean_size": 14.8}}}, {"quantity": "the gap, in eV", "methods_and_checks": ["DFT in VASP at 0 K, in small ordered cells, from structures that the learned potential PET-MAD proposed. Each functional has its own relaxations, but for the hybrids and any G₀W₀, which are on the r²SCAN+rVV10 structures. Of the checks against measurements that bear on such cells, HSE06 passed 1 and missed none, as the members' records say. A doped cell is one arrangement in one shape of cell, either of which can decide the sign of a change."], "members": [{"member": "Ba", "note": "Its own record lists a doubt.", "r²SCAN+rVV10": 3.88, "PBEsol": 3.36, "LDA": 3.39, "HSE06": 4.9, "dielectric-dependent hybrid": 5.22}, {"member": "Sr", "note": "Its own record lists a doubt.", "r²SCAN+rVV10": 4.31, "PBEsol": 3.77, "LDA": 3.8, "HSE06": 5.38, "dielectric-dependent hybrid": 5.79}], "agreement": {"margin": 0.02, "all methods": {"on_each_member's_sign": {"agree": 2, "disagree": 0}, "on_each_pair's_order": {"agree": 1, "disagree": 0}}, "PBEsol against r²SCAN+rVV10": {"on_each_member's_sign": {"agree": 2, "disagree": 0}, "on_each_pair's_order": {"agree": 1, "disagree": 0}, "mean_difference": -0.53, "mean_absolute_difference_as_percent_of_the_mean_size": 12.9, "mean_absolute_difference_in_changes_between_members_as_percent_of_their_mean_size": 4.7}, "LDA against r²SCAN+rVV10": {"on_each_member's_sign": {"agree": 2, "disagree": 0}, "on_each_pair's_order": {"agree": 1, "disagree": 0}, "mean_difference": -0.5, "mean_absolute_difference_as_percent_of_the_mean_size": 12.2, "mean_absolute_difference_in_changes_between_members_as_percent_of_their_mean_size": 4.7}, "HSE06 against r²SCAN+rVV10": {"on_each_member's_sign": {"agree": 2, "disagree": 0}, "on_each_pair's_order": {"agree": 1, "disagree": 0}, "mean_difference": 1.05, "mean_absolute_difference_as_percent_of_the_mean_size": 25.5, "mean_absolute_difference_in_changes_between_members_as_percent_of_their_mean_size": 11.6}, "dielectric-dependent hybrid against r²SCAN+rVV10": {"on_each_member's_sign": {"agree": 2, "disagree": 0}, "on_each_pair's_order": {"agree": 1, "disagree": 0}, "mean_difference": 1.41, "mean_absolute_difference_as_percent_of_the_mean_size": 34.4, "mean_absolute_difference_in_changes_between_members_as_percent_of_their_mean_size": 32.6}}}]}